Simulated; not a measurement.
{"formula": "Sr3InBi3", "space_group": "Pnma", "property": "relaxed structure and formation energy", "method": {"name": "r²SCAN+rVV10", "program": "dft"}, "notes": ["A learned potential took the relaxation's first steps, and DFT finished it. No distortion of lower symmetry was looked for, except any that an order of spins or orbitals brings, so the crystal may be unstable against one.", "The hull is built from a list of measured and predicted phases of these elements, in the same method. Most of those were relaxed by a learned potential and then loosely by DFT, which in a few left the potential's cell as it was.", "Without spin–orbit coupling, which lowers free atoms of Tl, Pb, Bi and Po, the cohesive energy is too high.", "A label such as Sr1 counts that element's sites, in the structure's order.", "The formation energy is relative to fcc Sr (ferromagnetic in r²SCAN+rVV10, unlike the real metal; the moments lower that metal by about 8 meV per Sr atom), fcc In and rhombohedral Bi.", "Our list of phases has no other structure of this formula, so none was compared."], "caution": "Some of these results are doubtful; see the notes after them.", "values": {"formation_energy_eV_per_atom": -0.929, "energy_above_hull_meV_per_atom": 0, "cohesive_energy_eV_per_atom": 3.23, "band_gap_eV": 0.0, "states_at_fermi_level_per_eV_per_atom": 0.011, "unenhanced_sommerfeld_coefficient_mJ_per_K2_per_mol_of_atoms": 0.03, "density_g_per_cm3": 6.59, "volume_Å3_per_atom": 36.17, "magnetic_order": "none", "formation_energy_with_spin_orbit_eV_per_atom": -0.919, "band_gap_with_spin_orbit_eV": 0.0, "states_at_fermi_level_with_spin_orbit_per_eV_per_atom": 0.05, "dimensions_of_bonding": 3, "is_polar": false, "nearest_neighbours_Å": {"In–Bi": 2.97, "Sr–Bi": 3.35}, "neighbours": {"Sr1": "6 Bi at 3.39 to 3.62 Å and 1 Sr at 3.91 Å", "Sr2": "5 Bi (2 at 3.35, 1 at 3.37 and 2 at 3.50 Å), 2 In at 3.48 Å and 1 Sr at 3.91 Å", "Sr3": "6 Bi at 3.38 to 3.63 Å", "In": "4 Bi (1 at 2.97, 2 at 2.98 and 1 at 2.99 Å) and 2 Sr at 3.48 Å", "Bi1": "2 In at 2.98 Å (108° apart) and 5 Sr at 3.37 to 3.62 Å [1 more Sr at 4.26 Å]", "Bi2 and Bi3": "1 In at 2.97 to 2.99 Å and 6 Sr at 3.35 to 3.63 Å"}, "lowest_mixture_of_other_formulas": [{"formula": "Sr5In2Bi6", "space_group": "Pbam", "share_of_atoms": 0.58, "formation_energy_eV_per_atom": -0.859, "structure_is_from": "the Materials Project"}, {"formula": "Sr11InBi9", "space_group": "Iba2", "share_of_atoms": 0.375, "formation_energy_eV_per_atom": -1.091, "structure_is_by_analogy": true}, {"formula": "SrIn4", "space_group": "I4/mmm", "share_of_atoms": 0.045, "formation_energy_eV_per_atom": -0.404, "structure_is_from": "the Materials Project"}], "energy_above_that_mixture_meV_per_atom": -3}, "structure": {"cell": {"a": 13.879, "b": 4.824, "c": 15.126}, "sites": [["Sr", "4c", 0.0553, 0.25, 0.1143], ["Sr", "4c", 0.2726, 0.25, 0.2792], ["Sr", "4c", 0.3522, 0.25, 0.9971], ["In", "4c", 0.0679, 0.25, 0.7015], ["Bi", "4c", 0.0437, 0.25, 0.3537], ["Bi", "4c", 0.116, 0.25, 0.894], ["Bi", "4c", 0.2602, 0.25, 0.6146]], "relaxed_in": "r²SCAN+rVV10", "before_relaxation": {"source": "a guess, made by putting other elements into another crystal's structure, and relaxing or resizing it with learned potentials", "space_group": "Pnma", "cell": {"a": 14.017, "b": 4.832, "c": 15.219}, "sites": [["Sr", "4c", 0.0547, 0.25, 0.1136], ["Sr", "4c", 0.2722, 0.25, 0.2795], ["Sr", "4c", 0.3521, 0.25, 0.9986], ["In", "4c", 0.0679, 0.25, 0.7012], ["Bi", "4c", 0.0427, 0.25, 0.3534], ["Bi", "4c", 0.1172, 0.25, 0.8936], ["Bi", "4c", 0.2598, 0.25, 0.6144]]}}, "notes_on_the_results": {"notes": ["The values with spin–orbit coupling rest on a further run, with no atom moved. All the others leave it out. The coupling's change in the states at the Fermi level is only rough, above all near a band's edge, since its tetrahedra aren't corrected for the bands' curvature. The states vary steeply with energy near the Fermi level, so their average can be far from the density at that level itself.", "The states at the Fermi level are averaged over about 0.1 eV. The mesh of k-points doesn't resolve so few, so they and the Sommerfeld coefficient are only rough.", "The relaxed crystal is itself among the listed phases, one built by analogy with a form of Sr₃InP₃.", "No moments survive from a start with parallel spins.", "Any gap is under 0.05 eV, as the valence and conduction bands touch or nearly do. They are at most 0.01 eV apart.", "With spin–orbit coupling any gap is at most 0.01 eV.", "Its bands, in r²SCAN+rVV10, touch or overlap only slightly, and that functional can close a real gap."], "on_the_method": {"known_error": "On compounds with a large volume per atom in our tests, it missed measured formation enthalpies by 0.06 eV per atom and volumes by 1.7% on average. Its competing phases and elements may have used any of our builds. Put on one zero, their energies agreed within 0.13 meV per atom in nine of ten, but about one magnetic run in fifty ended in another state."}}, "run_times": {"relaxation_and_ground_state": ["The learned potential PET-MAD, first guess at the structure, which DFT may not use (28 atoms): 16 s on 4 vCPUs (AMD EPYC).", "r²SCAN+rVV10 single point, 3 runs (28 atoms): from 11 s (12 k-points, spin-polarised) to 24 s (40 k-points, spin-polarised, light settings) on 16 vCPUs (AMD EPYC), summing to 50 s.", "r²SCAN+rVV10 relaxation, 2 runs (28 atoms): 34 s (90 k-points, 2 steps) and 41 s (40 k-points, 6 steps) on 16 vCPUs (AMD EPYC).", "r²SCAN+rVV10 single point with band energies, 3 runs (28 atoms, 60 k-points): from 22 s (bands at 4 k-points) to 65 s (bands at 65 k-points) on 16 vCPUs (AMD EPYC), summing to 1.9 min.", "r²SCAN+rVV10 single point with density of states (28 atoms, 24 k-points, 192-point k-mesh for the density of states): 42 s on 16 vCPUs (AMD EPYC).", "r²SCAN+rVV10+SOC single point with density of states (28 atoms, 24 k-points, 192-point k-mesh for the density of states): 26 min on 16 vCPUs (AMD EPYC).", "r²SCAN+rVV10+SOC single point with band energies (28 atoms, 24 k-points, bands at 11 k-points): 77 s on 16 vCPUs (AMD EPYC).", "Together these used 8.7 vCPU-hours."]}}